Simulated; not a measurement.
{"formula": "HgCd3S4", "space_group": "P-43m", "property": "piezoelectric response", "method": {"name": "r²SCAN+rVV10, from the Berry phases and stresses of strained cells, the Born charges and the vibrations at Γ, at 0 K, with the response to a field in r²SCAN", "program": "dft", "known_error": "In our tests of r²SCAN on three crystals like wurtzite, d₃₃ was 2 to 20% from the measured one, and a soft crystal's coefficients, or those whose electrons' and atoms' parts largely cancel, can be much further off."}, "notes": ["The coefficients are the independent ones of one domain, in Voigt's notation, with x along a and y in the plane of a and b. e is for a held strain, and d for a free crystal.", "The values leave out spin–orbit coupling.", "The remaining notes are on the crystal's structure and ground state.", "Without spin–orbit coupling, a narrow gap in r²SCAN+rVV10 of a compound of Sb, Te, Hg or Tl can be too wide as well as too narrow."], "structure": {"cell": {"a": 5.862}, "sites": [["Hg", "1a", 0, 0, 0], ["Cd", "3c", 0, 0.5, 0.5], ["S", "4e", 0.2518, 0.2518, 0.2518]], "relaxed_in": "r²SCAN+rVV10", "starting_structure": "a calculated one from the Alexandria database"}, "values": {"largest_longitudinal_e_C_per_m2": 0.5, "largest_longitudinal_d_pC_per_N": 10.6, "largest_shear_d_pC_per_N": 18.4, "size_of_hydrostatic_d_pC_per_N": 0.0, "largest_longitudinal_g_mV_m_per_N": 97.5, "largest_thickness_coupling_k2_percent": 2.5, "largest_shear_thickness_coupling_k2_percent": 7.3, "largest_clamped_film_e31f_C_per_m2": 0.5, "largest_harvesting_figure_GPa": 2.4, "e_C_per_m2": {"e14": 0.43}, "d_pC_per_N": {"d14": 18.4}, "elastic_constants_GPa": {"C11": 73.6, "C12": 57.6, "C44": 23.4}}, "ground_state": {"method": "r²SCAN+rVV10", "program": "dft", "energy_above_hull_meV_per_atom": 15, "magnetic_order": "none"}, "notes_on_the_results": {"notes": ["The longitudinal e is largest in size along [111], at +0.50 C/m². Of that, −0.79 comes from the electrons with the atoms held, and +1.29 from the atoms' shifts, to which the vibration at 218 cm⁻¹ (80% S and 18% Cd, by kinetic energy) gives +1.14.", "A plate's most nearly longitudinal thickness vibration has a coupling k² of up to 2.5%, with the plate's normal along [111]. Along it, the static permittivity with the cell held is 11.4, and the stiffness against stretching is 94 GPa. A shear thickness vibration's k² is up to 7.3%, with the normal along [110].", "In a film that its substrate holds in the plane, the transverse coefficient e₃₁,f, which is the charge on its faces for a stretch in the plane, is up to 0.50 C/m² in size, with the film's normal along [111]. The harvesting figure e₃₁,f²/ε is up to 2.4 GPa, with the normal along [111], where the film's relative permittivity is 11.7.", "In size, the largest longitudinal d is 10.6 pC/N, along [111]. The largest voltage coefficient g of a plate with electrodes on its faces, which is d over the free crystal's permittivity, both along its normal, is 97.5 mV m/N, along [111]. The largest shear coefficient of any cut is 18.4 pC/N in size, with the field along [001], and the shear in the plane normal to the field. The crystal isn't polar, so an equal pressure on all sides gives no polarisation."]}, "run_times": {"this_property": ["r²SCAN+rVV10 finite-difference Γ-point phonons with their ground state (8 atoms, 108 k-points): 55 s on 16 vCPUs (AMD EPYC).", "r²SCAN DFPT permittivity and Born charges with their ground state (8 atoms, 108 k-points, 384-point k-mesh for the field's response in a reduced basis): 6.7 min on 4 vCPUs (AMD EPYC).", "r²SCAN+rVV10 single point with Berry-phase polarisation, 3 runs (8 atoms, 6×6×6 k-mesh): 17 to 31 s each on 4 vCPUs (AMD EPYC), summing to 79 s.", "Together these used 47 vCPU-minutes."]}}